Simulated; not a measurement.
{"property": "core-level binding energies and their shifts (XPS)", "surface": "AlN(10-10), with one NH₂ on each top Al and one H on each top N", "species": "SiCl4 (silicon tetrachloride), adsorbed whole. Its Si is bonded to 2 N of the surface. It accepts 5 hydrogen bonds.", "structure_from": "r²SCAN+rVV10 in our DFT code relaxed it, after a search with a learned potential. It's the lowest structure found in which the adsorbate stays whole, and its reactions, which may lead lower, weren't searched for. In that functional it lies at -1.01 eV from the clean slab and the free adsorbate.", "series": ["Core levels after adsorption of the chlorosilanes on AlN(10-10), with one NH₂ on each top Al and one H on each top N, changing the number of Cl", "Core levels after adsorption of the compounds MCl4 on AlN(10-10), with one NH₂ on each top Al and one H on each top N, changing the central atom M", "Core levels after adsorption of SiCl4 on AlN(10-10), changing how the surface is ended"], "slab": "The slab was cut from the bulk crystal, with 4 bilayers and the same ending on its back. That and the lowest 2 bilayers are held. The best arrangements from annealing with the learned potential PET-MAD-S were at most 0.01 eV lower in DFT. Here its cell has 48 Al, 60 N, 36 H, Si and 4 Cl in all, on 0.93 nm², which makes 1.08 of the added species per nm².", "definition": "A binding energy is the energy that takes one electron out of that atom's core shell, with the other electrons relaxed and the nuclei held, as in the main line of an X-ray photoelectron spectrum (XPS). It counts from the clean face's vacuum level, with the substrate's own lines held where they are on the clean face, as spectra are aligned in practice. A measured spectrum counts from the sample's Fermi level, and so lies several eV lower, so it's the distances between the lines here, the substrate's included, that compare with one. A shift is this line less the other, so that a positive one is a higher binding energy. Its initial-state part is the change in the depth of the shell's Kohn–Sham level without a hole, and its final-state part is the rest, which is negative where the hole is better screened. Satellites, multiplets and vibrations are left out.", "method": "Plane-wave PAW DFT in VASP 6.6.1, in r²SCAN, HSE06 and PBEsol, all on that one structure, with a cutoff of 450 eV, real-space projectors, Gaussian smearing of 0.05 eV, the Γ point, and the Coulomb kernel cut off across the vacuum. The PAW files are Al_GW, N_GW, H, Si_GW and Cl_GW. Each energy is the difference of two self-consistent total energies, with and without the hole (ΔSCF). The hole is spherical and has no spin, and the rest of the core is frozen. The runs have no spin. The electron leaves the slab. Our own classical correction turns the thin slab, with a hole in every cell, into a thick solid with one hole. It treats the hole as a charge in a layered dielectric (after Komsa and Pasquarello, Phys. Rev. Lett. 110, 095505, 2013), whose permittivity is the slab's own answer to a field in r²SCAN. With a hole the bands' fillings are held, with few or no empty bands, so VASP's warnings of too few bands and of their order are expected. The energy is minimised until a step gains under 3 meV, or for at most 16 steps (twice, if those still gain over 30), in PBEsol from the ground state's orbitals, and then in each other functional from the last one's. That aims at the state which grows out of the ground state, though where the hole pulls an empty level down, electrons can drift into it. Charges are Bader's, from critic2, and count the hole's own. They're only a rough guide to a shift, since a hole makes its atom's basin swell, and the border between two atoms of one element moves easily. So a species' gain of Bader electrons overstates what the hole draws from the slab, most of all where its atom is bonded to the surface. A bond here is a distance within about 0.4 Å of the sum of two covalent radii.", "scale": "The calculation gives only differences, so each functional is made to match one measured line of each element, which no shift depends on: Si 2p3/2 at 107.1 eV in SiH4 gas (our estimate from the 107.3 eV that Ozaki et al., 2016 give for Si 2p, which we take for the doublet's centre); Cl 2p3/2 at 207.39 eV in HCl gas (as given by Beach, 1985); N 1s at 405.52 eV in NH3 gas (as given by Jana and Herbert, 2023); Al 2p3/2 at 72.7 eV from the Fermi level in aluminium (as given by Preobrajenski et al., 2021), with HSE06 made to match r²SCAN on AlCl3 gas instead. ", "known_errors": "Our lab check was on OH, water and small molecules on oxides, half of them on TiO₂. r²SCAN missed 14 measured shifts between two lines of one element in one sample by 0.30 eV on average, or 11% of their mean size (HSE06 by 0.31 eV and PBEsol by 0.29 eV), and by 1.1 at most, and had the right sign in 14 of the 14 of 0.2 eV or more. It missed 4 distances between lines of unlike elements by 0.34 eV on average, or 0.16% (HSE06 by 0.26 eV and PBEsol by 0.53 eV), and by 0.5 at most. That met our own marks. It had no case like this one, with such a species on this sort of substrate, so these values' errors may be larger. The scale of Al is set in a metallic crystal, and carries over to other materials less well. On such scales r²SCAN's binding energies of gases were off from measurements by -0.1 to +0.1 eV for Sn, -1.2 to -0.3 eV for Ti, -1.1 to -0.3 eV for Cr, +0.3 to +0.4 eV for Fe and +0.2 to +0.9 eV for Co (at most 0.3%), and no other element was tested. A distance between such a line and another element's has that error too, and shifts between like compounds should be surer. On the molecules by which we chose the PAW files, r²SCAN's shifts differed on average from those of all-electron PySCF, whose whole core relaxes, by 0.18 eV for Si (7%; 6 molecules; 0.11 eV in the final-state part alone), 0.09 eV for Cl (3%; 7 molecules; 0.03 eV in the final-state part alone), 0.04 eV for N (1%; 8 molecules; 0.02 eV in the final-state part alone) and 0.15 eV for Al (6%; 6 molecules; 0.09 eV in the final-state part alone). In tests on a few insulators and semiconductors, a line moved by 0.03 eV on average and 0.16 at most with the holes twice as far apart, at the same coverage (21 holes, in PBEsol); by 0.03 eV on average and 0.10 at most with a thicker slab (9 holes, in PBEsol); by 0.01 eV on average and 0.08 at most with a finer k-mesh (15 holes, in PBEsol); by 0.03 eV on average and 0.13 at most with a cutoff of 600 eV and exact projectors (9 holes, in r²SCAN). Between our thin slabs of one compound, the distance of the substrate's own lines from each other varies by up to about 0.4 eV (0.7 in SrTiO₃). No shift of a surface species from a free molecule was checked against measurements, and such a one also has the error of the face's vacuum level. The lines are for this coverage, and include the field of the species in the other cells. In three PBEsol tests outside metals, a quarter of the coverage moved a line by 0.14 to 0.37 eV, or 14 to 27% of the species' change to the vacuum level. A line also depends on its structure: bonds 0.02 Å shorter moved one molecule's Hf 4f by 0.22 eV.", "substrate": {"about": "Its own lines are of a hole on one atom near the clean slab's middle, which is only 6 Å under its outermost atoms, moved by their initial-state shifts to the mean of that element's atoms there.", "binding_energy_eV": {"Al 2p3/2": {"r²SCAN": 77.44, "HSE06": 77.36, "PBEsol": 77.21}, "N 1s": {"r²SCAN": 400.87, "HSE06": 400.94, "PBEsol": 400.94}}, "electronic_permittivity_in_the_slab's_middle_in_r²SCAN": 4.1, "change_of_the_vacuum_level_from_the_clean_face's_in_r²SCAN_eV": 2.5}, "lines": [{"line": "Si 2p3/2", "atom": "Si1", "which_is": "Si in SiCl4, bonded to 4 Cl, and to 2 N of the surface", "atoms_like_it_with_itself": 1, "bond_lengths_ang": {"Cl": [2.15, 2.16, 2.23, 2.26], "surface N": [1.96, 1.98]}, "height_over_the_clean_face's_outermost_heavy_atom_ang": 1.4, "binding_energy_eV": {"r²SCAN": 106.7, "HSE06": 106.81, "PBEsol": 106.47}, "shifts": [{"from": "free SiCl4's Si bonded to 4 Cl", "eV": {"r²SCAN": -3.5, "HSE06": -3.47, "PBEsol": -3.51}, "initial-state_part_in_r²SCAN_eV": -2.06, "final-state_part_in_r²SCAN_eV": -1.44}], "in_r²SCAN": {"bader_charge_without_and_with_the_hole_e": [2.9, 2.19], "species'_gain_of_bader_electrons_with_the_hole": 0.51, "correction_for_the_hole's_images_already_included_eV": 4.21}}, {"line": "Cl 2p3/2", "atom": "Cl2", "which_is": "Cl in SiCl4, bonded to Si", "atoms_like_it_with_itself": 2, "bond_lengths_ang": {"Si": [2.16]}, "height_over_the_clean_face's_outermost_heavy_atom_ang": 2.9, "binding_energy_eV": {"r²SCAN": 202.12, "HSE06": 202.11, "PBEsol": 202.17}, "shifts": [{"from": "free SiCl4's Cl bonded to Si", "eV": {"r²SCAN": -4.59, "HSE06": -4.61, "PBEsol": -4.53}, "initial-state_part_in_r²SCAN_eV": -3.36, "final-state_part_in_r²SCAN_eV": -1.23}], "in_r²SCAN": {"bader_charge_without_and_with_the_hole_e": [-0.74, 0.02], "species'_gain_of_bader_electrons_with_the_hole": 0.15, "correction_for_the_hole's_images_already_included_eV": 4.38}}, {"line": "Cl 2p3/2", "atom": "Cl3", "which_is": "Cl in SiCl4, bonded to Si", "atoms_like_it_with_itself": 2, "bond_lengths_ang": {"Si": [2.23]}, "hydrogen_bonds": ["accepted from N, 2.57 Å from the H", "accepted from N, 2.52 Å from the H"], "height_over_the_clean_face's_outermost_heavy_atom_ang": 1.3, "binding_energy_eV": {"r²SCAN": 202.45, "HSE06": 202.41, "PBEsol": 202.47}, "shifts": [{"from": "free SiCl4's Cl bonded to Si", "eV": {"r²SCAN": -4.27, "HSE06": -4.31, "PBEsol": -4.22}, "initial-state_part_in_r²SCAN_eV": -2.84, "final-state_part_in_r²SCAN_eV": -1.43}], "in_r²SCAN": {"bader_charge_without_and_with_the_hole_e": [-0.76, -0.01], "species'_gain_of_bader_electrons_with_the_hole": 0.15, "range_of_the_like_atoms'_initial-state_shifts_from_this_one_eV": [0.0, 0.13], "correction_for_the_hole's_images_already_included_eV": 4.17}}, {"line": "N 1s", "atom": "N4", "which_is": "surface N bonded to 2 H and Al, and to Si of the species", "atoms_like_it_with_itself": 2, "bond_lengths_ang": {"H": [1.02, 1.02], "Al": [1.91], "species Si": [1.98]}, "height_over_the_clean_face's_outermost_heavy_atom_ang": 0.1, "binding_energy_eV": {"r²SCAN": 403.08, "HSE06": 403.11, "PBEsol": 403.02}, "shifts": [{"from": "the substrate's own line", "eV": {"r²SCAN": 2.21, "HSE06": 2.17, "PBEsol": 2.07}, "initial-state_part_in_r²SCAN_eV": 1.34, "final-state_part_in_r²SCAN_eV": 0.87}], "in_r²SCAN": {"bader_charge_without_and_with_the_hole_e": [-1.64, -1.47], "correction_for_the_hole's_images_already_included_eV": 4.03}}], "agreement_of_the_functionals": {"shifts_whose_sign_they_agree_on": 4, "shifts_whose_sign_they_disagree_on": 0, "their_mean_span": "0.09 eV, or 2% of the shifts' mean size"}, "clean_face's_top_atoms'_binding_energies_in_r²SCAN_eV": ["N bonded to 2 H and Al, 0.0 Å deep: 401.86", "N bonded to H and 3 Al, 1.8 Å deep: 401.85", "N bonded to 4 Al, 2.7 Å deep: 400.91"], "structure": {"about": "In Å, with z along the outward normal. The atoms with lines are numbered, and the rest of the species and the slab's nearest atoms follow.", "cell_ang": [[10.556, 0.0, 0.0], [-4.685, 8.773, 0.0], [0.0, 0.0, 27.0]], "atoms": ["Si1 0.00 0.00 0.00", "Cl2 1.48 0.60 1.45", "Cl3 -0.97 2.00 -0.09", "N4 -1.36 -0.60 -1.31", "Cl 0.95 -2.02 -0.32", "Cl -1.34 -0.75 1.51", "H -1.45 -1.58 -1.04", "H -2.18 -0.18 -0.88", "Al -1.63 -0.38 -3.19", "N 1.24 0.70 -1.35", "H 1.39 1.62 -0.93", "H 2.11 0.22 -1.13", "H -0.23 -2.87 -2.27", "H 2.34 -1.48 -2.27", "H 3.15 -3.13 -0.70", "H 4.12 -4.41 -0.89", "H -0.02 2.94 -2.29", "H -3.49 -1.99 -0.70", "H -2.83 3.70 -1.04", "H -2.73 1.65 -2.33", "N -2.54 1.27 -3.27", "N 0.00 -0.20 -4.09", "N -2.73 -1.64 -4.05", "H 3.55 1.94 -0.63", "N -4.01 -2.47 -1.42", "H -4.41 3.61 -0.73", "N -0.20 -3.13 -3.26", "N 2.54 -1.67 -3.26", "N 3.72 -3.62 -1.37", "N -3.72 3.42 -1.44"]}, "run_times": ["the ground state of a slab in VASP, in PBEsol and then r²SCAN and then HSE06, with its answer to a field (149 atoms): 931 s on 16 vCPUs (AMD EPYC).", "a core hole of a slab in VASP, in PBEsol and then r²SCAN and then HSE06, 4 runs (149 atoms): 434 to 634 s each on 16 vCPUs (AMD EPYC, Intel Xeon)."]}